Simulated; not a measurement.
{"formula": "K3Cu(CN)4", "space_group": "R3c", "property": "piezoelectric response", "method": {"name": "r²SCAN, from the Berry phases and stresses of strained cells, the Born charges and the vibrations at Γ, at 0 K", "program": "dft", "known_error": "In our tests of r²SCAN on three crystals like wurtzite, d₃₃ was 2 to 20% from the measured one, and a soft crystal's coefficients, or those whose electrons' and atoms' parts largely cancel, can be much further off."}, "notes": ["The coefficients are the independent ones of one domain, in Voigt's notation, with x along a and y in the plane of a and b. e is for a held strain, and d for a free crystal. Both change sign in the inverted crystal.", "The remaining notes are on the crystal's structure and ground state.", "The gap in r²SCAN is typically 20 to 30% too narrow, by our tests."], "values": {"largest_longitudinal_e_C_per_m2": 0.25, "largest_longitudinal_d_pC_per_N": 14.6, "largest_shear_d_pC_per_N": 27.4, "size_of_hydrostatic_d_pC_per_N": null, "largest_longitudinal_g_mV_m_per_N": 282, "largest_thickness_coupling_k2_percent": 3.8, "largest_shear_thickness_coupling_k2_percent": 10.2, "largest_clamped_film_e31f_C_per_m2": 0.28, "largest_harvesting_figure_GPa": 1.8, "e_C_per_m2": {"e15": -0.09, "e22": 0.17, "e31": -0.21, "e33": 0.15}, "d_pC_per_N": {"d15": -10.8, "d22": 10.1, "d31": -11.7, "d33": 14.1}, "elastic_constants_GPa": {"C11": 25.8, "C12": 10.8, "C13": 15.4, "C33": 36.3, "C44": 6.1, "C14": 1.4}}, "structure": {"cell": {"a": 9.64, "c": 17.042}, "sites": [["K", "18b", 0.044, 0.4275, 0], ["Cu", "6a", 0, 0, 0.0567], ["C", "6a", 0, 0, 0.1712], ["C", "18b", 0.0171, 0.1971, 0.5198], ["N", "6a", 0, 0, 0.2399], ["N", "18b", 0.0107, 0.3803, 0.1684]], "relaxed_in": "r²SCAN", "starting_structure": "a calculated one from the Materials Project"}, "ground_state": {"method": "r²SCAN", "program": "dft", "energy_above_hull_meV_per_atom": 44, "magnetic_order": "none"}, "notes_on_the_results": {"notes": ["The longitudinal e is largest in size along (x, y, z) = (0.00, −0.93, 0.37), at −0.25 C/m². Of that, +0.07 comes from the electrons with the atoms held, and −0.32 from the atoms' shifts.", "A plate's most nearly longitudinal thickness vibration has a coupling k² of up to 3.8%, with the plate's normal along (x, y, z) = (0.00, −0.94, 0.35). Along it, the static permittivity with the cell held is 6.3, and the stiffness against stretching is 28 GPa. A shear thickness vibration's k² is up to 10.2%, with the normal along (x, y, z) = (0.00, −0.59, 0.80). Its motion is along (x, y, z) = (0.00, 0.85, 0.53), with an e of 0.21 C/m² in size and a stiffness at zero field of 7.9 GPa. The static permittivity along that normal is 5.4.", "In a film that its substrate holds in the plane, the transverse coefficient e₃₁,f, which is the charge on its faces for a stretch in the plane, is up to 0.28 C/m² in size, with the film's normal along (x, y, z) = (0.00, 0.18, 0.98). With that normal, e₃₁,f is −0.28 C/m² for a stretch along (x, y, z) = (1.00, 0.00, 0.00), against −0.23 for one across that. Of the −0.28, +0.10 comes from the electrons with the atoms held, and −0.38 from the atoms' shifts, to which the vibration at 66 cm⁻¹ (61% K, 18% Cu and 14% N, by kinetic energy) gives −0.22. The harvesting figure e₃₁,f²/ε is up to 1.8 GPa, with the normal along (x, y, z) = (0.00, 0.11, 0.99), where the film's relative permittivity is 5.0.", "In size, the largest longitudinal d is 14.6 pC/N, along (x, y, z) = (0.00, −0.94, 0.34). The largest voltage coefficient g of a plate with electrodes on its faces, which is d over the free crystal's permittivity, both along its normal, is 282 mV m/N, along c. The largest shear coefficient of any cut is 27.4 pC/N in size, with the field along (x, y, z) = (0.00, −0.59, 0.81), and the shear in a plane that contains the field. The hydrostatic coefficient is too unsure to count as a result, since a small error in the forces would change it by more than a quarter. The least principal strain coefficient for a field along the polar axis is too unsure to count as a result, since a small error in the forces would change it by more than a quarter. The smaller entries of d are as uncertain, though the largest is firm.", "Those oversensitive figures came out as follows: the hydrostatic coefficient 9.3 pC/N and the least principal strain coefficient −11.7 pC/N."]}, "run_times": {"this_property": ["r²SCAN DFPT Γ-point phonons, permittivity and Born charges with their ground state (24 atoms, 3×3×3 k-mesh, further k-points of its own for the field's response): 51 s on 16 vCPUs (AMD EPYC).", "r²SCAN single point with Berry-phase polarisation (24 atoms, 4×4×4 k-mesh): 14 s on 4 vCPUs (AMD EPYC).", "r²SCAN single point with Berry-phase polarisation, 4 runs (24 atoms, 4×4×4 k-mesh): 9 to 14 s each on 16 vCPUs (AMD EPYC), summing to 47 s.", "Together these used 27 vCPU-minutes."]}}